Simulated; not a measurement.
{"series": "The resistance of grain boundaries in Al (fcc): the misorientation of the (114) twin, on other planes through [1-10]", "what_changes": "the plane's inclination to (114). A member keeps its usual name, which may be another description of the same boundary.", "about": "These values are gathered from the members' own records, and the series may have further members that aren't given here. A pair of members is compared in the methods that have both. The methods disagree on it if two put it in opposite orders, each by more than any stated margin, and it's otherwise too close to tell if one is within that margin. Signs are counted likewise. A percentage is null where the mean size is within the margin. Agreement between methods doesn't show that they're right.", "quantities": [{"quantity": "the specific resistance at 300 K, in fΩ m²", "methods_and_checks": ["Landauer transmission from plane-wave DFT, in r²SCAN, PBEsol and LAK (the meta-GGA of Lebeda, Aschebrock and Kümmel), across one flat, ordered boundary that r²SCAN relaxed from potentials' proposals. The resistance leaves out the perfect crystals' ballistic one. This method missed its lab check. As a share of what measured polycrystals show for each boundary crossed, which is itself uncertain by up to twofold, the median resistance of clean coincidence boundaries was about 90% in Al, 20% in Cu and 20% in Ni. Against less certain measurements it was about 50% in Au and 80% in Mo. Aluminium's coherent twin resisted 9 times as much as in its one measurement, in each of two programs. Earlier studies by this method missed too, as real boundaries in bulk metals resisted more than the calculated ones."], "members": [{"member": "Σ9 (114)[1-10] symmetric tilt boundary, at 0°", "r²SCAN": 0.33, "PBEsol": 0.287, "LAK": 0.341}, {"member": "Σ9 (5 5 11)/(1 1 13)[1-10] asymmetric tilt boundary, at 13.3°", "note": "The bicrystal in which it was searched was distorted even in its grains' middles, so thicker grains may have another form.", "r²SCAN": 0.326, "PBEsol": 0.285, "LAK": 0.336}, {"member": "Σ9 (111)/(-1-15)[1-10] asymmetric tilt boundary, at 35.3°", "r²SCAN": 0.312, "PBEsol": 0.288, "LAK": 0.316}, {"member": "Σ9 (552)/(-1-12)[1-10] asymmetric tilt boundary, at 54.7°", "r²SCAN": 0.413, "PBEsol": 0.364, "LAK": 0.425}, {"member": "Σ9 (771)/(-5-57)[1-10] asymmetric tilt boundary, at 64.8°", "r²SCAN": 0.444, "PBEsol": 0.385, "LAK": 0.46}, {"member": "Σ9 (11 11 -1)/(-1-11)[1-10] asymmetric tilt boundary, at 74.2°", "r²SCAN": 0.432, "PBEsol": 0.374, "LAK": 0.444}, {"member": "Σ9 (221)[1-10] symmetric tilt boundary, at 90°", "r²SCAN": 0.388, "PBEsol": 0.347, "LAK": 0.395}], "agreement": {"margin": 0.005, "all methods": {"on_each_member's_sign": {"agree": 7, "disagree": 0}, "on_each_pair's_order": {"agree": 18, "disagree": 0, "too_close_to_tell": 3}}, "PBEsol against r²SCAN": {"on_each_member's_sign": {"agree": 7, "disagree": 0}, "on_each_pair's_order": {"agree": 18, "disagree": 0, "too_close_to_tell": 3}, "mean_difference": -0.045, "mean_absolute_difference_as_percent_of_the_mean_size": 11.9, "mean_absolute_difference_in_changes_between_members_as_percent_of_their_mean_size": 21.3}, "LAK against r²SCAN": {"on_each_member's_sign": {"agree": 7, "disagree": 0}, "on_each_pair's_order": {"agree": 20, "disagree": 0, "too_close_to_tell": 1}, "mean_difference": 0.0103, "mean_absolute_difference_as_percent_of_the_mean_size": 2.7, "mean_absolute_difference_in_changes_between_members_as_percent_of_their_mean_size": 6.9}}}]}